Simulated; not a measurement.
{"formula": "Cr3B7O13I", "space_group": "F-43c", "property": "orbital make-up of the electronic states", "method": {"name": "r²SCAN+U (U = 1 eV on Cr), with Löwdin's projections of the states", "program": "our DFT code", "known_error": "In our tests on eleven compounds of Cr to Ni, VASP's U, which acts on other orbitals than our DFT code's, gave the d states 1 to 9 points more of the valence edge, in one made the lowest empty state another band's, and moved the d states' centre up by up to 0.4 eV and the anion's p down by up to 0.6 in the five where those were compared, while another choice of orbitals often changes a share by 10 to 60% of itself."}, "notes": ["Our DFT code projects the states on free atoms' orbitals, made orthogonal by Löwdin's method, and our own script averages over energy, so counts and shares are approximate.", "A shell's centre is the mean energy of the middle 80% of its filled states, over all its element's atoms, and its marks are the means around their 10% and 90% points. Its count includes its share of the bonds, so a formally empty shell has one too.", "Energies are from the valence-band top, and states are counted down to −12 eV. A shell may have gaps between its marks, so its centre is a mean and needn't be a level. Weight in a distant band can pull a mark far out, and the centre too.", "The U lowers the filled states of the shell that it acts on and raises the empty ones, so these figures depend on its size.", "The shares of the highest filled and the lowest empty state are means over any states that are degenerate with them. Those within 0.3 eV can differ, since a flatter band nearby can outweigh that state.", "The rest of the states lies in shells that aren't named, such as most elements' outer s, or in no orbital, as between the atoms. Most metals' empty p shells aren't projected on, so their neighbours' counts and shares take in part of that weight.", "These states are calculated without spin–orbit coupling, which would split I 5p.", "The remaining notes are on the crystal's structure and ground state.", "In our tests on oxides, the gap in r²SCAN with a U missed measured ones by 0.5 eV on average, and was about as often too wide as too narrow.", "r²SCAN+U can choose the wrong magnetic order, or give one to a crystal that really has none."], "caution": "Some of these results are doubtful; see the notes after them.", "structure": {"cell": {"a": 12.191}, "sites": [["Cr", "24c", 0, 0.25, 0.25], ["B", "24d", 0.25, 0, 0], ["B", "32e", 0.0798, 0.0798, 0.0798], ["O", "8a", 0, 0, 0], ["O", "96h", 0.0193, 0.0958, 0.6795], ["I", "8b", 0.25, 0.25, 0.25]], "relaxed_in": "r²SCAN+U (U = 1 eV on Cr)", "starting_structure": "a measured one from the Crystallography Open Database"}, "values": {"filled_shells": {"Cr 3d": {"electrons_per_atom": 4.4, "centre_eV": -2.01, "lower_mark_eV": -5.5, "upper_mark_eV": -0.5}, "B 2p": {"electrons_per_atom": 1.1, "centre_eV": -8.5, "lower_mark_eV": -10.5, "upper_mark_eV": -5.4}, "O 2p": {"electrons_per_atom": 4.9, "centre_eV": -6.36, "lower_mark_eV": -10.4, "upper_mark_eV": -3.6}, "I 5p": {"electrons_per_atom": 5.5, "centre_eV": -3.04, "lower_mark_eV": -4.8, "upper_mark_eV": -0.9}}, "shares_within_0.3_eV_of_the_valence_band_top_percent": {"Cr 3d": 65, "I 5p": 23, "O 2p": 5, "the rest": 7}, "shares_within_0.3_eV_of_the_conduction_band_bottom_percent": {"Cr 3d": 77, "O 2p": 13, "B 2p": 1, "the rest": 8}, "shares_of_the_highest_filled_state_percent": {"Cr 3d": 65, "I 5p": 24, "O 2p": 5, "the rest": 7}, "shares_of_the_lowest_empty_state_percent": {"Cr 3d": 78, "O 2p": 12, "B 2p": 2, "the rest": 9}}, "ground_state": {"method": "r²SCAN+U", "program": "our DFT code", "energy_above_hull_meV_per_atom": 0, "magnetic_order": "antiferromagnetic"}, "notes_on_the_results": {"notes": ["What a shell has below the lowest energy that is counted, as in the 2s bands of N, O and F, is left out, so its count can be short. That limit may run through a band here, so the marks and centres of B 2p and O 2p may depend on it.", "The remaining notes are on the crystal's structure and ground state.", "The lowest calculated mixture of competing phases rests on the fitted energy of Cr, with which that metal's compounds are usually off by 0.1 eV for each of its atoms, and seldom by over 0.3. Alloys and other metal-rich compounds of Cr are left out in r²SCAN+U, and one of them might lower the mixture.", "The electrons with a U may settle in several states, and this is the lowest that a search found in this cell."]}, "run_times": {"this_property": ["Our DFT code, r²SCAN+U single point with density of states (48 atoms, 4×4×4 k-mesh, 8×8×8 k-mesh for the density of states, spin-polarised): 5.6 min on 16 vCPUs (AMD EPYC)."]}}